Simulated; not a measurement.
{"formula": "KRhTe2", "space_group": "R-3m", "property": "effective masses", "method": {"name": "r²SCAN+rVV10 without spin–orbit coupling or phonons, as the bare bands' conductivity masses, averaged over each edge's carriers at 300 K", "program": "The DFT code and BoltzTraP2 26.3.1", "known_error": "We have no test on the edges of a gap that may lie between d levels, whose masses depend strongly on the functional."}, "notes": ["A carrier's mass is the harmonic mean over directions.", "The distance to the next band is the least at one k-point, among the states within 0.1 eV of the edge.", "Spin–orbit coupling on its heavy atoms can change the masses markedly.", "Spin–orbit coupling splits a degenerate valence top, and can make the holes' density-of-states mass lighter.", "Coordinates of k are in the reciprocal axes of the conventional cell.", "The remaining notes are on the crystal's structure and ground state.", "Without spin–orbit coupling, a narrow gap in r²SCAN+rVV10 of a compound of Sb, Te, Hg or Tl can be too wide as well as too narrow.", "With spin–orbit coupling a gap in r²SCAN+rVV10 is usually too narrow, so it needn't be nearer the real one than the gap without."], "caution": "The crystal's structure or ground state is in some doubt; see the notes after the results.", "structure": {"cell": {"a": 4.088, "c": 22.895}, "sites": [["K", "3a", 0, 0, 0], ["Rh", "3b", 0, 0, 0.5], ["Te", "6c", 0, 0, 0.2233]], "relaxed_in": "r²SCAN+rVV10", "starting_structure": "a calculated one from the Alexandria database"}, "values": {"electron_mass_mₑ": 0.28, "electron_masses_by_direction_mₑ": {"in the ab plane": 0.24, "along c": 0.43}, "electron_density_of_states_mass_mₑ": 0.94, "effective_density_of_conduction_states_at_300_K_per_cm3": 2.3e+19, "conduction_bottom_at": "near k = (0.26, 0, 0.84)", "distance_to_the_next_conduction_band_eV": 1.12, "hole_mass_mₑ": 1.5, "hole_masses_by_direction_mₑ": {"in the ab plane": 1.2, "along c": 2.6}, "hole_density_of_states_mass_mₑ": 3.4, "effective_density_of_valence_states_at_300_K_per_cm3": 1.6e+20, "valence_top_at": "Γ", "distance_to_the_next_valence_band_eV": 0.0}, "ground_state": {"method": "r²SCAN+rVV10", "program": "dft", "energy_above_hull_meV_per_atom": 21, "magnetic_order": "none"}, "notes_on_the_results": {"notes": ["Two bands meet at the valence top, to within 5 meV.", "The remaining notes are on the crystal's structure and ground state.", "Another structure of this formula, one from Alexandria in space group P-3m1, lies 16 meV per atom below the crystal."]}, "run_times": {"this_property": ["r²SCAN+rVV10 single point with band energies, 7 runs (4 atoms, 242 k-points): from 6 s (bands at 1 k-point) to 24 s (bands at 320 k-points) on 4 vCPUs (Intel Xeon), summing to 1.8 min.", "BoltzTraP2, band interpolation and Boltzmann transport (4 atoms, 4 bands, 683 irreducible k-points): 39 s on 4 vCPUs (AMD EPYC).", "Together these used 9.9 vCPU-minutes."]}}